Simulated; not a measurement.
{"material": "GaN with Mg on 16.7% of the cation sites and Zr on 16.7% of the cation sites, as a (0001) film at +2% biaxial strain", "series": ["GaN with 8 Mg on cation sites and 8 X on cation sites, in a cell of 48 formula units, as a film at +2% strain: the element X changes", "GaN with n Mg on cation sites and n Zr on cation sites, in a cell of 48 formula units, as a film at +2% strain: the number n changes", "GaN with 8 Mg on cation sites and 8 Zr on cation sites, in a cell of 48 formula units, as a film: the strain changes", "GaN with 8 X on cation sites and 8 Zr on cation sites, in a cell of 48 formula units, as a film at +2% strain: the element X changes"], "method": "Plane-wave PAW DFT in our DFT code, with static nuclei, in a neutral periodic cell of 48 formula units, Ga32Mg8Zr8N48. Structures were searched with the learned potential PET-MAD, which also proposed the steps, and relaxed on r²SCAN+rVV10's forces at the k-point (¼, ¼, ¼). Values in r²SCAN, PBEsol and LDA are each relaxed again in that functional, on its own lattice, and HSE06's are single points on the r²SCAN+rVV10 structures. Energies, gaps and charges are taken on four k-points that include Γ, after a search for lower electronic states, which also tries spin in the main method, and in the others if the gap is narrow. A gap is between the last filled and the first empty level there, a defect's included. The smooth cutoff is centred at 570 eV, or 510 eV in HSE06. The film is a bulk cell with no surfaces, whose plane is held at this strain from the same composition's stress-free wurtzite phase (positive is tensile). Its height is free. The cations are in one fixed quasi-random arrangement. Coordinations are Hoppe's effective ones, with their weighted bond lengths. The layered structure is the wurtzite's own cell, relaxed with each column's mean buckling held at zero, so it needn't be a minimum. Two cells' levels are lined up by the mean electrostatic potential at their N atoms. There is no vibrational, surface or interface energy.", "known_errors": ["The checks against measurements give mean differences, for r²SCAN+rVV10 unless another method is named. Our marks were set beforehand. A value's is in brackets, and changes between compositions or stresses have to be within 50% of their size, with 80% going the right way.", "The lattice constant a, against AlScN and GaScN films: 0.8% off on 13 values (mark 1%); the changes are 31% off; 9 of 9 go the right way. This met our marks.", "The ratio c/a, against AlScN, AlBN, GaScN and ZnMgO films: 0.9% off on 20 values (mark 1.5%); the changes are 33% off; 12 of 12 go the right way. This met our marks.", "The HSE06 gap, against AlScN, AlBN, AlYN and ZnMgO films: 12% off on 13 values (mark 10%); the changes are 39% off; 7 of 8 go the right way. This missed our marks.", "The dopant's share past which rock salt is lower than wurtzite, against where it first appears in films: 33% off on 4 values (mark 25%). This missed our marks. It's 49% against 35 to 40% in AlScN, 37% against 58% in ZnMgO, and 19% against 30% in AlCrN.", "Other dopants weren't checked, nor the effects of vacancies or strain.", "VASP's r²SCAN+rVV10 differs by 1% on 7 energies (of 339 meV per formula unit on average).", "In undoped crystals, on 33 energies (of 350 meV per formula unit on average), the differences from the RPA are 3% for r²SCAN+rVV10, 5% for r²SCAN, 9% for PBEsol, 6% for LDA and 4% for HSE06.", "A doped cell's stress-free phases are searched twice, the second time harder. So a lower form may remain.", "Another quasi-random arrangement of the dopants changed 36 energies between phases by 5% on average, and 27 meV per formula unit at most."], "energy_over_the_wurtzite_phase_meV_per_formula_unit": {"layered hexagonal (held flat)": {"r²SCAN+rVV10": 239.3, "r²SCAN": 245.7, "PBEsol": 222.7, "LDA": 229.1, "HSE06": 245.9, "methods_agree_on_the_sign": "yes"}}, "lowest_of_these": {"r²SCAN+rVV10": "wurtzite", "r²SCAN": "wurtzite", "PBEsol": "wurtzite", "LDA": "wurtzite", "HSE06": "wurtzite"}, "changes": {"from": "GaN with Mg on 16.7% of the cation sites and Zr on 16.7% of the cation sites, as a (0001) film at 0% biaxial strain", "the layered hexagonal (held flat) phase's energy over the wurtzite phase's, in meV per formula unit": {"r²SCAN+rVV10": -94.5, "r²SCAN": -89.7, "PBEsol": -91.4, "LDA": -96.8, "HSE06": -90.9, "methods_agree_on_the_sign": "yes"}, "the wurtzite phase's gap, in eV": {"r²SCAN+rVV10": -0.13, "r²SCAN": -0.12, "PBEsol": -0.11, "LDA": -0.1, "HSE06": -0.14, "methods_agree_on_the_sign": "yes"}, "the wurtzite phase's last filled and first empty levels, in eV": {"HSE06": [0.04, -0.09]}}, "phases": {"wurtzite": {"search": "PET-MAD relaxed 17 starts, of which 17 kept this phase, and r²SCAN+rVV10 refined 1.", "r²SCAN+rVV10": {"a_A": 3.352, "c_A": 5.11, "c_over_a": 1.524, "mean_u": 0.393, "least_and_most_buckling_of_a_column_A": [0.37, 0.64], "volume_per_cation_site_A3": 24.87, "by_element": {"Ga": {"coordination": 3.9, "bond_A": 1.972, "bader_charge_e": 1.64}, "Mg": {"coordination": 4.0, "bond_A": 2.087, "bader_charge_e": 1.7}, "Zr": {"coordination": 4.0, "bond_A": 2.08, "bader_charge_e": 2.31}, "N": {"coordination": 3.9, "bond_A": 2.005, "bader_charge_e": -1.76}}, "mean_stress_in_the_plane_GPa": 5.8}, "r²SCAN": {"a_A": 3.359, "c_A": 5.128}, "PBEsol": {"a_A": 3.355, "c_A": 5.115}, "LDA": {"a_A": 3.326, "c_A": 5.063}, "gap_eV": {"r²SCAN+rVV10": 2.02, "r²SCAN": 2.03, "PBEsol": 1.58, "LDA": 1.74, "HSE06": 2.8}}, "layered hexagonal (held flat)": {"r²SCAN+rVV10": {"a_A": 3.352, "c_A": 4.748, "c_over_a": 1.416, "mean_u": 0.5, "least_and_most_buckling_of_a_column_A": [0.0, 0.0], "volume_per_cation_site_A3": 23.11, "by_element": {"Ga": {"coordination": 3.4, "bond_A": 1.92, "bader_charge_e": 1.68}, "Mg": {"coordination": 3.9, "bond_A": 2.053, "bader_charge_e": 1.7}, "Zr": {"coordination": 4.2, "bond_A": 2.076, "bader_charge_e": 2.31}, "N": {"coordination": 3.5, "bond_A": 1.962, "bader_charge_e": -1.79}}, "mean_stress_in_the_plane_GPa": -8.9}, "r²SCAN": {"a_A": 3.359, "c_A": 4.778}, "PBEsol": {"a_A": 3.355, "c_A": 4.748}, "LDA": {"a_A": 3.326, "c_A": 4.699}, "gap_eV": {"r²SCAN+rVV10": 1.66, "r²SCAN": 1.69, "PBEsol": 1.33, "LDA": 1.27, "HSE06": 2.38}, "last_filled_and_first_empty_levels'_shifts_from_the_wurtzite_phase_eV": {"HSE06": [0.49, 0.07]}}}, "r²SCAN+rVV10_structure_of_the_wurtzite_phase": {"cell_A": [[10.057, 0.0, 0.0], [0.0, 11.613, 0.0], [0.0, 0.0, 10.22]], "fractional_positions": {"Ga": "0.9936 0.0071 0.9991; 0.1682 0.2406 0.0032; 0.0036 0.1611 0.2520; 0.9941 0.0049 0.5036; 0.1618 0.2492 0.5039; 0.9995 0.1702 0.7510; 0.1702 0.4095 0.7493; 0.9952 0.6720 0.2552; 0.1631 0.9290 0.2521; 0.9965 0.4953 0.5127; 0.9902 0.6683 0.7467; 0.1676 0.9323 0.7515; 0.3297 0.1659 0.2577; 0.5034 0.4034 0.2562; 0.5051 0.2438 0.5126; 0.3378 0.4948 0.0059; 0.5060 0.7547 0.9923; 0.5037 0.9275 0.2561; 0.5118 0.7582 0.5091; 0.4976 0.9148 0.7526; 0.8321 0.2390 0.9980; 0.6659 0.1573 0.2552; 0.6688 0.9971 0.5046; 0.8324 0.2436 0.5054; 0.6694 0.1616 0.7481; 0.8259 0.4113 0.7497; 0.6578 0.5004 0.9938; 0.8340 0.9237 0.2535; 0.6727 0.5004 0.5099; 0.8302 0.7552 0.5056; 0.6701 0.6683 0.7549; 0.8360 0.9230 0.7556", "Mg": "0.1647 0.4080 0.2460; 0.3369 0.0016 0.0008; 0.3374 0.0042 0.4948; 0.3315 0.1612 0.7414; 0.5029 0.4167 0.7433; 0.3417 0.6634 0.7575; 0.6690 0.9945 0.9961; 0.8293 0.7602 0.9946", "Zr": "0.9984 0.4962 0.9821; 0.1583 0.7614 0.9813; 0.1640 0.7574 0.5094; 0.5000 0.2485 0.9869; 0.3342 0.6705 0.2278; 0.3322 0.4941 0.4919; 0.8343 0.4090 0.2470; 0.6713 0.6698 0.2420", "N": "0.9978 0.0017 0.1930; 0.1636 0.2383 0.1929; 0.9965 0.1670 0.4429; 0.1523 0.4156 0.4481; 0.9994 0.0064 0.6926; 0.1554 0.2528 0.6923; 0.9995 0.1722 0.9428; 0.1778 0.4112 0.9475; 0.9955 0.5101 0.1867; 0.1542 0.7580 0.1946; 0.9927 0.6616 0.4498; 0.1514 0.9209 0.4423; 0.9968 0.4982 0.7087; 0.1585 0.7541 0.7133; 0.9924 0.6657 0.9376; 0.1568 0.9308 0.9429; 0.3337 0.0007 0.2096; 0.5027 0.2441 0.1973; 0.3331 0.1832 0.4475; 0.5164 0.4114 0.4482; 0.3340 0.9874 0.6934; 0.5114 0.2442 0.7004; 0.3280 0.1710 0.9452; 0.4970 0.4245 0.9475; 0.3446 0.4928 0.2064; 0.5049 0.7628 0.1917; 0.3393 0.6742 0.4390; 0.5129 0.9126 0.4440; 0.3228 0.4964 0.6878; 0.5116 0.7487 0.6953; 0.3349 0.6636 0.9747; 0.4993 0.9079 0.9404; 0.6687 0.9995 0.2000; 0.8335 0.2376 0.1925; 0.6691 0.1639 0.4463; 0.8345 0.4145 0.4499; 0.6696 0.9978 0.6946; 0.8335 0.2496 0.6945; 0.6751 0.1658 0.9388; 0.8196 0.4086 0.9493; 0.6605 0.4922 0.1918; 0.8406 0.7580 0.2011; 0.6708 0.6649 0.4454; 0.8351 0.9171 0.4463; 0.6780 0.5067 0.6966; 0.8328 0.7538 0.6959; 0.6622 0.6618 0.9511; 0.8444 0.9240 0.9401"}}, "run_times": ["one phase's search with PET-MAD, and its r²SCAN+rVV10 relaxations in our DFT code, 2 runs (96 atoms): 155 to 225 s each on 8 vCPUs (AMD EPYC).", "one phase's r²SCAN+rVV10 relaxations in our DFT code as a clamped film, with starts and steps from PET-MAD (96 atoms): 129 s on 8 vCPUs (AMD EPYC).", "one route's r²SCAN+rVV10 relaxations and elastic bands in our DFT code, with starts and steps from PET-MAD (96 atoms): 834 s on 8 vCPUs (AMD EPYC 9755).", "r²SCAN+rVV10 single points in our DFT code, with a search for lower electronic states and Bader charges (96 atoms): 736 s on 8 vCPUs (AMD EPYC 9755).", "the phases, bands and saddle relaxed again in r²SCAN, in our DFT code, with steps from PET-MAD (96 atoms): 664 s on 8 vCPUs (AMD EPYC 9755).", "r²SCAN single points in our DFT code, with a search for lower electronic states (96 atoms): 350 s on 8 vCPUs (AMD EPYC 9755).", "the phases, bands and saddle relaxed again in PBEsol, in our DFT code, with steps from PET-MAD (96 atoms): 440 s on 8 vCPUs (AMD EPYC 9755).", "PBEsol single points in our DFT code, with a search for lower electronic states (96 atoms): 82 s on 8 vCPUs (AMD EPYC 9755).", "the phases, bands and saddle relaxed again in LDA, in our DFT code, with steps from PET-MAD (96 atoms): 439 s on 8 vCPUs (AMD EPYC 9755).", "LDA single points in our DFT code, with a search for lower electronic states (96 atoms): 92 s on 8 vCPUs (AMD EPYC 9755).", "HSE06 single points in our DFT code, with a search for lower electronic states (96 atoms): 33 s on one H100."]}